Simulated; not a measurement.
{"formula": "TlAgZnF6", "space_group": "P-31c", "property": "lattice thermal conductivity", "of": {"temperature_K": 300}, "method": {"name": "the phonons' Boltzmann equation with three-phonon, four-phonon and isotope scattering, and wave-like tunnelling between branches, on forces from r²SCAN", "program": "The DFT code, phono3py 4.13 and FourPhonon 1.3, with our own scripts for the force constants", "known_error": "In our test of r²SCAN near 300 K on 7 crystals with such strongly damped phonons, it was typically a factor of 1.4 from the measured value, and mostly too low."}, "notes": ["The crystal is taken as perfectly ordered, and any mixing of its elements on one kind of site, as in a solid solution, would usually lower the conductivity, and greatly if their masses differ widely.", "The conductivity is a mean over directions, for the perfect lattice as it is at 0 K, whether or not that survives to this temperature.", "The force constants were fitted to the forces in 78 randomly displaced supercells, with Born charges found by perturbation theory with r²SCAN.", "The strongest bonds set the cubic forces' share, which says little of a loosely held atom.", "The carriers' medians are weighted by the heat that each mode carries, and that of the free path needn't be the product of the other two. These medians follow whichever modes still carry the heat, so more scattering can raise them.", "Branches are counted from the lowest at each wavevector.", "The phonons' mesh has 405 wavevectors, and a listed mode's share of the heat is that of all its equivalent wavevectors together. The modes nearest Γ also stand for the longer waves that the mesh misses, so their shares, and those of the lowest frequencies, depend on the mesh. The four-phonon rates are sampled at random, so the lifetime and share of a mode that is scattered mostly that way can be far off.", "Tunnelling between branches is in the conductivity, and is left out of the shares of the heat and of the medians.", "Wavevectors q are in the reciprocal axes of the conventional cell.", "The vibrations are calculated without spin–orbit coupling, which can shift them with such heavy atoms.", "The remaining notes are on the crystal's structure and ground state.", "r²SCAN puts Cu's and Ag's filled d levels too high, so such a compound's gap is typically 1 to 2 eV too narrow, and can close."], "caution": "Some of these results are doubtful; see the notes after them.", "structure": {"cell": {"a": 5.641, "c": 9.752}, "sites": [["Tl", "2c", "1/3", "2/3", 0.25], ["Ag", "2b", 0, 0, 0], ["Zn", "2d", "2/3", "1/3", 0.25], ["F", "12i", 0.0198, 0.3742, 0.6372]], "relaxed_in": "r²SCAN", "starting_structure": "a calculated one from the Alexandria database"}, "values": {"conductivity_W_per_m_K": 0.94, "conductivity_by_axis_W_per_m_K": {"a": 1.0, "b": 1.0, "c": 0.73}, "isotopically_pure_conductivity_W_per_m_K": 0.94, "conductivity_in_100_nm_grains_W_per_m_K": 0.87, "conductivity_by_axis_within_one_100_nm_grain_W_per_m_K": {"a": 0.96, "b": 0.96, "c": 0.68}, "frequency_below_which_heat_is_carried_in_100_nm_grains_cm-1": {"50%": 33, "90%": 197}, "percent_of_heat_by_the_lowest_three_branches_in_100_nm_grains": 53, "lattice_thermal_diffusivity_mm2_per_s": 0.38, "isochoric_heat_capacity_MJ_per_m3_K": 2.48, "heat_carriers": {"median_free_path_nm": 6.5, "median_speed_km_per_s": 1.3, "median_lifetime_ps": 4.4, "percent_of_heat_capacity_that_carries_half_the_heat": 1.2}, "frequency_below_which_heat_is_carried_cm-1": {"50%": 30, "90%": 169}, "percent_of_heat_by_frequency_cm-1": {"0 to 50": 70, "50 to 100": 15, "100 to 150": 4, "150 to 200": 3, "200 to 250": 1, "250 to 300": 0, "300 to 350": 3, "over 350": 4}, "percent_of_heat_by_branch": {"1": 17, "2": 22, "3": 18, "4": 9, "5": 4, "6": 3, "7 to 54": 27}, "modes_that_carry_the_most_heat": [{"branch": 3, "at": "q = (1/9, 0, 0)", "equivalent_wavevectors": 6, "frequency_cm-1": 30, "speed_km_per_s": 3.9, "lifetime_ps": 7.3, "percent_of_heat": 7.9}, {"branch": 2, "at": "q = (1/9, 0, 1/5)", "equivalent_wavevectors": 12, "frequency_cm-1": 15, "speed_km_per_s": 1.7, "lifetime_ps": 17, "percent_of_heat": 5.9}, {"branch": 2, "at": "q = (1/9, 0, 0)", "equivalent_wavevectors": 6, "frequency_cm-1": 13, "speed_km_per_s": 1.8, "lifetime_ps": 17, "percent_of_heat": 3.9}, {"branch": 1, "at": "q = (1/9, 0, 1/5)", "equivalent_wavevectors": 12, "frequency_cm-1": 13, "speed_km_per_s": 1.3, "lifetime_ps": 15, "percent_of_heat": 3.1}, {"branch": 1, "at": "q = (1/9, 0, 0)", "equivalent_wavevectors": 6, "frequency_cm-1": 9, "speed_km_per_s": 1.1, "lifetime_ps": 32, "percent_of_heat": 3.0}, {"branch": 4, "at": "q = (1/9, 0, 1/5)", "equivalent_wavevectors": 12, "frequency_cm-1": 35, "speed_km_per_s": 2.4, "lifetime_ps": 4.4, "percent_of_heat": 3.0}, {"branch": 3, "at": "q = (0, 0, 1/5)", "equivalent_wavevectors": 2, "frequency_cm-1": 17, "speed_km_per_s": 2.4, "lifetime_ps": 20, "percent_of_heat": 2.6}, {"branch": 2, "at": "q = (1/9, 0, 2/5)", "equivalent_wavevectors": 12, "frequency_cm-1": 23, "speed_km_per_s": 1.7, "lifetime_ps": 7.2, "percent_of_heat": 2.0}], "heat_capacity_weighted_anharmonic_linewidth_percent_of_frequency": 7.9, "cubic_forces_at_classical_thermal_displacements_percent_of_harmonic": 26, "four_phonon_percent_of_heat_carrying_phonons_scattering": 21, "tunnelling_percent_of_conductivity": 38}, "ground_state": {"method": "r²SCAN", "program": "dft", "energy_above_hull_meV_per_atom": 44, "magnetic_order": "none"}, "notes_on_the_results": {"notes": ["The conductivity would be 17% higher without four-phonon scattering, and unchanged in the relaxation-time approximation.", "Our own correction for the longest sound waves, which phono3py's mesh samples poorly, gives 8% of the conductivity.", "The grains' walls are taken to scatter every phonon. The conductivity in grains includes 0.36 W/(m K) of tunnelling, which was calculated again with the walls' scattering added to the modes' widths. The values by axis within one grain include tunnelling.", "Tunnelling isn't calculated again for the mean values without four-phonon scattering and with one isotope of each element, but is held at 0.36 W/(m K).", "By the fitted force constants, the lowest optical mode at Γ is 41 cm⁻¹, moving the atoms mostly perpendicular to c, with 57% of its kinetic energy on Tl, 27% on F and 16% on Zn; and the lowest mode of the waves that double the cell, at M, is 18 cm⁻¹, with 55% of its kinetic energy on Tl, 31% on Ag and 11% on F. Under 40 cm⁻¹ the fit can be off by tens of cm⁻¹, and can hide a weak instability. A mode can be low because its atoms are heavy, so these shares needn't show which atom is held most loosely.", "At 300 K its phonons are strongly damped. Heat then also shifts their frequencies, which is left out, and can change the value by a third or more.", "A separate calculation of its harmonic spectrum, by frozen waves, found no imaginary mode at its own wavevectors."]}, "run_times": {"this_property": ["Drawing of randomly displaced supercells: 2 s on 4 vCPUs (AMD EPYC).", "r²SCAN single point, 82 runs: from 4 s (54 atoms, 2×2×2 k-mesh) to 74 s (90 atoms, 2×2×2 k-mesh) on 16 vCPUs, summing to 17 min.", "r²SCAN DFPT permittivity and Born charges with their ground state (18 atoms, 144 k-points, further k-points of its own for the field's response): 66 s on 16 vCPUs (Intel Xeon).", "phono3py and FourPhonon, phonon Boltzmann transport with three-phonon scattering and randomly sampled four-phonon processes, after a fit of force constants to given forces (18 atoms, 405 three-phonon q-points): 3.5 min on 16 vCPUs (Intel Xeon).", "Together these used 5.7 vCPU-hours."]}}